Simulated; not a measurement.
{"formula": "NaLiSeO4", "space_group": "I-4", "property": "relaxed structure and formation energy", "method": {"name": "r²SCAN", "program": "dft", "known_error": "On oxides and halides in our tests, it missed measured formation enthalpies by 0.07 eV per atom and volumes by 1% on average. Its competing phases and elements may have used any of our builds. Put on one zero, their energies agreed within 0.13 meV per atom in nine of ten, but about one magnetic run in fifty ended in another state."}, "notes": ["A learned potential took the relaxation's first steps, and DFT finished it. No distortion of lower symmetry was looked for, except any that an order of spins or orbitals brings, so the crystal may be unstable against one.", "The hull is built from a list of measured and predicted phases of these elements, in the same method. Most of those were relaxed by a learned potential and then loosely by DFT, which in a few left the potential's cell as it was.", "The formation energy is relative to bcc Na, bcc Li, trigonal Se and O₂ molecules.", "Our list of phases has no other structure of this formula, so none was compared.", "The gap in r²SCAN is typically 20 to 30% too narrow, by our tests."], "structure": {"cell": {"a": 5.244, "c": 7.506}, "sites": [["Na", "2a", 0, 0, 0], ["Li", "2b", 0, 0, 0.5], ["Se", "2c", 0, 0.5, 0.25], ["O", "8g", 0.1537, 0.2908, 0.3734]], "relaxed_in": "r²SCAN", "before_relaxation": {"source": "a calculated one from the Alexandria database", "space_group": "I-4", "cell": {"a": 5.322, "c": 7.716}, "sites": [["Na", "2a", 0, 0, 0], ["Li", "2b", 0, 0, 0.5], ["Se", "2c", 0, 0.5, 0.25], ["O", "8g", 0.1551, 0.2913, 0.3725]]}}, "values": {"formation_energy_eV_per_atom": -1.495, "energy_above_hull_meV_per_atom": 34, "cohesive_energy_eV_per_atom": 3.86, "band_gap_eV": 4.89, "gap_is_direct": false, "least_direct_gap_eV": 5.13, "density_g_per_cm3": 2.78, "volume_Å3_per_atom": 14.74, "magnetic_order": "none", "dimensions_of_bonding": 3, "is_polar": false, "nearest_neighbours_Å": {"Se–O": 1.65, "Li–O": 1.97, "Na–O": 2.32}, "neighbours": {"Na": "4 O at 2.32 Å [NaO₄, with angles of 100 and 132°]", "Li": "4 O at 1.97 Å [LiO₄ tetrahedron, angles 103 to 122°]", "Se": "4 O at 1.65 Å [SeO₄ tetrahedron]", "O": "1 Se at 1.65 Å, 1 Li at 1.97 Å and 1 Na at 2.32 Å"}, "shortest_distances_of_other_pairs_Å": {"Na–Li": 3.71}, "lowest_mixture_of_other_formulas": [{"formula": "Li2SeO4", "space_group": "R-3", "share_of_atoms": 0.5, "formation_energy_eV_per_atom": -1.569, "structure_is_from": "the Materials Project"}, {"formula": "Na2SeO4", "space_group": "Fddd", "share_of_atoms": 0.5, "formation_energy_eV_per_atom": -1.49, "structure_is_from": "the Materials Project"}], "energy_above_that_mixture_meV_per_atom": 34}, "notes_on_the_results": {"notes": ["Through its 4 O, Na shares corners with 4 Li and 4 Se. Through its 4 O, Li shares corners with 4 Na and 4 Se. Through its 4 O, Se shares corners with 4 Na and 4 Li.", "No moments survive from a start with parallel spins.", "The band gap is indirect, from the zone-boundary point k = (0, 0, 1) to Γ. The least direct gap lies at Γ. Here k is in the reciprocal axes of the conventional cell."]}, "run_times": {"relaxation_and_ground_state": ["The learned potential PET-MAD, first guess at the structure, which DFT may not use (7 atoms): 9 s on 4 vCPUs (AMD EPYC).", "r²SCAN single point, 2 runs (7 atoms): 9 s (108 k-points, spin-polarised) and 16 s (7×7×7 k-mesh) on 4 vCPUs (Intel Xeon).", "r²SCAN relaxation (7 atoms, 108 k-points, 5 steps): 9 s on 4 vCPUs (Intel Xeon).", "r²SCAN single point with band energies, 2 runs (7 atoms, 108 k-points): 6 s (bands at 16 k-points) and 11 s (bands at 79 k-points) on 4 vCPUs (Intel Xeon).", "Together these used 4.0 vCPU-minutes."]}}